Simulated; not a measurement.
{"formula": "Rb2TeS4", "space_group": "C2/m", "property": "Bader charges", "method": {"name": "r²SCAN+rVV10, with Bader's analysis of the density", "program": "our DFT code", "known_error": "In our tests on over 100 crystals, our DFT code's and VASP's mean charges of an element differed by 0.01 e in the median, and by about 0.3 e at most, in perchlorates, where our DFT code's match a calculation with all the electrons."}, "notes": ["A Bader charge is not an oxidation state: in a salt it's usually smaller, and in an alloy it also counts how the atoms share the space.", "Our own script averages the atoms' charges, and gives any maximum of the density on a bond between two like atoms of a non-metal or metalloid to those atoms.", "The values leave out spin–orbit coupling.", "The remaining notes are on the crystal's structure and ground state.", "The gap in r²SCAN+rVV10 is typically 20 to 30% too narrow, by our tests."], "structure": {"cell": {"a": 10.8, "b": 8.146, "c": 4.997, "beta": 113.5}, "sites": [["Rb", "4i", 0.3228, 0, 0.6883], ["Te", "2a", 0, 0, 0], ["S", "8j", 0.0732, 0.2376, 0.7118]], "relaxed_in": "r²SCAN+rVV10", "starting_structure": "a calculated one, made by putting other elements into a structure from the Materials Project or the Crystallography Open Database and relaxing it with the learned potential PET-OMat"}, "values": {"mean_charges_e": {"Rb": 0.82, "Te": 0.51, "S": -0.54}, "mean_basin_volumes_Å3": {"Rb": 26.9, "Te": 33.4, "S": 28.6}}, "ground_state": {"method": "r²SCAN+rVV10", "program": "our DFT code", "energy_above_hull_meV_per_atom": 0, "magnetic_order": "none"}, "run_times": {"this_property": ["Our DFT code, r²SCAN+rVV10 single point with Bader charges (7 atoms, 196 k-points): 34 s on 4 vCPUs (Intel Xeon)."]}}